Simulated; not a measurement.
{"formula": "CeRuH5", "space_group": "Immm", "property": "Bader charges", "method": {"name": "r²SCAN, with Bader's analysis of the density", "program": "our DFT code", "known_error": "In our tests on over 100 crystals, our DFT code's and VASP's mean charges of an element differed by 0.01 e in the median, and by about 0.3 e at most, in perchlorates, where our DFT code's match a calculation with all the electrons."}, "notes": ["Sites are numbered by element in the order of the structure's list, and are given only where an element's atoms differ by 0.05 e or more.", "A Bader charge is not an oxidation state: in a salt it's usually smaller, and in an alloy it also counts how the atoms share the space.", "Our own script averages the atoms' charges, and gives any maximum of the density on a bond between two like atoms of a non-metal or metalloid to those atoms.", "The remaining notes are on the crystal's structure and ground state.", "The crystal lies 48 meV per atom above another structure of this formula, one built by analogy with a form of CeCoH₅, in space group Cc.", "r²SCAN leaves the 4f electron of trivalent Ce at the Fermi level, which can make an insulator a metal. A partly filled 4f shell has several states in r²SCAN, and a calculation can end in one that is up to 0.1 eV per atom above the lowest.", "r²SCAN can give a metal moments that are too large, or that the real one lacks, and can choose the wrong order."], "caution": "Some of these results are doubtful; see the notes after them.", "values": {"mean_charges_e": null}, "structure": {"cell": {"a": 3.72, "b": 4.991, "c": 6.879}, "sites": [["Ce", "2a", 0, 0, 0], ["Ru", "2c", 0.5, 0.5, 0], ["H", "2d", 0.5, 0, 0.5], ["H", "8l", 0, 0.2497, 0.3343]], "relaxed_in": "r²SCAN", "starting_structure": "a calculated one from the Alexandria database"}, "ground_state": {"method": "r²SCAN", "program": "our DFT code", "energy_above_hull_meV_per_atom": 48, "magnetic_order": "ferrimagnetic", "kind_of_order_is_decided_in_this_method": false}, "notes_on_the_results": {"notes": ["A run for this analysis departs from the ground state's: a moment differs by 0.16 μB. So one of the two isn't converged, or they are in different states. For that reason its figures, which follow, don't count as the crystal's values.", "Bader charges, in e, as each element's mean: Ce +1.89, Ru +0.18 and H −0.41.", "Where an element's atoms differ, their charges by site are: H1 −0.37 and H2 −0.42.", "The atoms' regions have mean volumes, in Å³, of: Ce 18.2, Ru 16.5 and H 5.8.", "The remaining notes are on the crystal's structure and ground state.", "The magnetic order is undecided, since the lowest states are too close to rank with confidence."]}, "run_times": {"this_property": ["Our DFT code, r²SCAN single point with Bader charges (28 atoms, 512 k-points, spin-polarised): 6.5 min on 32 vCPUs (AMD EPYC)."]}}